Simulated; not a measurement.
{"formula": "MgMnN2", "space_group": "R-3m", "property": "lattice thermal conductivity", "of": {"temperature_K": 600}, "method": {"name": "the phonons' Boltzmann equation with three-phonon, four-phonon and isotope scattering but none by spins, and wave-like tunnelling between branches, on forces from r²SCAN", "program": "The DFT code, phono3py 4.13 and FourPhonon 1.3, with our own scripts for the force constants", "known_error": "In our test of r²SCAN near 300 K on 44 crystals that are bonded in three dimensions, it lay typically 13% above single crystals' measured values and 50% above polycrystals', and one in ten was off by a factor of 2. None of those was a metal or a magnet, or held hydrogen."}, "notes": ["The conductivity is a mean over directions, for the perfect lattice as it is at 0 K, whether or not that survives to this temperature.", "The force constants were fitted to the forces in 40 randomly displaced supercells, with Born charges found by perturbation theory with PBEsol+U, on the crystal as relaxed in that, with a U of 3.9 eV on Mn.", "The strongest bonds set the cubic forces' share, which says little of a loosely held atom.", "The carriers' medians are weighted by the heat that each mode carries, and that of the free path needn't be the product of the other two. These medians follow whichever modes still carry the heat, so more scattering can raise them.", "Branches are counted from the lowest at each wavevector.", "The phonons' mesh has 3,249 wavevectors, and a listed mode's share of the heat is that of all its equivalent wavevectors together. The modes nearest Γ also stand for the longer waves that the mesh misses, so their shares, and those of the lowest frequencies, depend on the mesh.", "Tunnelling between branches is in the conductivity, and is left out of the shares of the heat and of the medians.", "The crystal is taken as perfectly ordered, and any mixing of its elements on one kind of site, as in a solid solution, would usually lower the conductivity, and greatly if their masses differ widely.", "The heat capacity and the diffusivity too are the vibrations' alone.", "Wavevectors q are in the reciprocal axes of the conventional cell.", "The remaining notes are on the crystal's structure and ground state.", "r²SCAN can choose the wrong magnetic order, or give one to a crystal that really has none."], "caution": "The crystal's structure or ground state is in some doubt; see the notes after the results.", "values": {"conductivity_W_per_m_K": 14, "conductivity_by_axis_W_per_m_K": {"a": 16, "b": 16, "c": 10}, "isotopically_pure_conductivity_W_per_m_K": 15, "conductivity_in_100_nm_grains_W_per_m_K": 11, "conductivity_by_axis_within_one_100_nm_grain_W_per_m_K": {"a": 13, "b": 13, "c": 6.8}, "frequency_below_which_heat_is_carried_in_100_nm_grains_cm-1": {"50%": 205, "90%": 429}, "percent_of_heat_by_the_lowest_three_branches_in_100_nm_grains": 69, "lattice_thermal_diffusivity_mm2_per_s": 3.5, "isochoric_heat_capacity_MJ_per_m3_K": 4.16, "heat_carriers": {"median_free_path_nm": 15, "median_speed_km_per_s": 4.8, "median_lifetime_ps": 3.0, "percent_of_heat_capacity_that_carries_half_the_heat": 2.0}, "frequency_below_which_heat_is_carried_cm-1": {"50%": 175, "90%": 386}, "percent_of_heat_by_frequency_cm-1": {"0 to 100": 27, "100 to 200": 31, "200 to 300": 22, "300 to 400": 11, "400 to 500": 4, "500 to 600": 4, "over 600": 1}, "percent_of_heat_by_branch": {"1": 20, "2": 30, "3": 26, "4": 6, "5": 7, "6": 4, "7 to 12": 7}, "modes_that_carry_the_most_heat": [{"branch": 3, "at": "q = (1/19, 0, 0)", "equivalent_wavevectors": 6, "frequency_cm-1": 67, "speed_km_per_s": 9.5, "lifetime_ps": 17, "percent_of_heat": 3.9}, {"branch": 3, "at": "q = (0, 0, 1/3)", "equivalent_wavevectors": 2, "frequency_cm-1": 71, "speed_km_per_s": 9.3, "lifetime_ps": 41, "percent_of_heat": 3.7}, {"branch": 1, "at": "q = (0, 1/19, 1/3)", "equivalent_wavevectors": 6, "frequency_cm-1": 60, "speed_km_per_s": 5.8, "lifetime_ps": 33, "percent_of_heat": 2.7}, {"branch": 1, "at": "q = (1/19, 0, 1/3)", "equivalent_wavevectors": 6, "frequency_cm-1": 59, "speed_km_per_s": 5.6, "lifetime_ps": 35, "percent_of_heat": 2.6}, {"branch": 2, "at": "q = (1/19, 0, 1/3)", "equivalent_wavevectors": 6, "frequency_cm-1": 61, "speed_km_per_s": 5.8, "lifetime_ps": 24, "percent_of_heat": 1.9}, {"branch": 2, "at": "q = (1/19, 0, 0)", "equivalent_wavevectors": 6, "frequency_cm-1": 43, "speed_km_per_s": 6.2, "lifetime_ps": 17, "percent_of_heat": 1.6}, {"branch": 3, "at": "q = (0, 1/19, 1/3)", "equivalent_wavevectors": 6, "frequency_cm-1": 94, "speed_km_per_s": 8.9, "lifetime_ps": 8.6, "percent_of_heat": 1.6}, {"branch": 3, "at": "q = (1/19, 1/19, 0)", "equivalent_wavevectors": 6, "frequency_cm-1": 114, "speed_km_per_s": 9.1, "lifetime_ps": 7.2, "percent_of_heat": 1.2}], "heat_capacity_weighted_anharmonic_linewidth_percent_of_frequency": 1.7, "cubic_forces_at_classical_thermal_displacements_percent_of_harmonic": 17, "four_phonon_percent_of_heat_carrying_phonons_scattering": 9, "tunnelling_percent_of_conductivity": 3}, "structure": {"cell": {"a": 2.92, "c": 14.7}, "sites": [["Mg", "3a", 0, 0, 0], ["Mn", "3b", 0, 0, 0.5], ["N", "6c", 0, 0, 0.2413]], "relaxed_in": "r²SCAN", "starting_structure": "a calculated one from the Materials Project"}, "ground_state": {"method": "r²SCAN", "program": "dft", "energy_above_hull_meV_per_atom": 0, "magnetic_order": "antiferromagnetic"}, "notes_on_the_results": {"notes": ["The forces are those of the antiferromagnetic state that was calculated, at 0 K. Its spins then have less symmetry than the crystal, so the fit averages the force constants over their domains, and misses the harmonic forces by 5.7%. Heat that the spins carry is left out, and so is their scattering of phonons. That scattering would lower the lattice's part, above all where the spins are disordered. In our test at 300 K, MnF₂, MnO and MnTe, and NiO and Fe₂O₃ with a U, came out at 0.7 to 1.4 times their measured conductivities, but Cr₂O₃ at 3.4 times.", "The conductivity would be 11% higher without four-phonon scattering, and 1% lower in the relaxation-time approximation.", "Our own correction for the longest sound waves, which phono3py's mesh samples poorly, gives 9% of the conductivity.", "The grains' walls are taken to scatter every phonon. The conductivity in grains includes 0.36 W/(m K) of tunnelling, which was calculated again with the walls' scattering added to the modes' widths. The values by axis within one grain include tunnelling.", "By the fitted force constants, the lowest optical mode at Γ is 253 cm⁻¹, moving the atoms mostly perpendicular to c, with 65% of its kinetic energy on Mg and 34% on Mn; and the lowest mode of the waves that double the cell, at q = (0, 0, 3/2), is 138 cm⁻¹, moving the atoms mostly perpendicular to c, with 82% of its kinetic energy on Mn and 18% on N. A mode can be low because its atoms are heavy, so these shares needn't show which atom is held most loosely.", "A separate calculation of its harmonic spectrum, by frozen waves, found no imaginary mode at its own wavevectors.", "The remaining notes are on the crystal's structure and ground state.", "A non-collinear magnetic order, of which none was calculated, is likely to be lower.", "In its magnetic order, a distortion strains the crystal by up to 0.2% and shifts atoms by up to 0.02 Å, which is averaged out in the structure that is given.", "Without a U, the gap in r²SCAN of a compound with moments on an open d shell can be several times too narrow."]}, "run_times": {"this_property": ["Drawing of randomly displaced supercells: 1 s on 4 vCPUs (AMD EPYC).", "r²SCAN single point, 44 runs (spin-polarised): from 13 s (48 atoms, 12 k-points) to 71 s (80 atoms, 3×3×3 k-mesh) on 16 vCPUs (AMD EPYC), summing to 21 min.", "PBEsol+U single point (16 atoms, 60 k-points, spin-polarised): 9 s on 4 vCPUs (AMD EPYC).", "PBEsol+U single point, 2 runs (16 atoms, spin-polarised): 8 s (320 k-points) and 10 s (280 k-points) on 16 vCPUs (AMD EPYC).", "PBEsol+U relaxation, 2 runs (16 atoms, spin-polarised): 7 s (60 k-points, 5 steps) and 10 s (128 k-points, 3 steps) on 16 vCPUs (AMD EPYC).", "PBEsol+U single point with band energies, 3 runs (16 atoms, 280 k-points, spin-polarised): from 9 s (bands at 11 k-points) to 19 s (bands at 283 k-points) on 16 vCPUs (AMD EPYC), summing to 40 s.", "PBEsol+U DFPT permittivity and Born charges with their ground state (16 atoms, 160 k-points, further k-points of its own for the field's response, spin-polarised): 58 s on 16 vCPUs (AMD EPYC).", "phono3py and FourPhonon, phonon Boltzmann transport with three-phonon scattering and randomly sampled four-phonon processes, after a fit of force constants to given forces (4 atoms, 3,249 three-phonon q-points): 2.5 min on 16 vCPUs (AMD EPYC).", "Together these used 6.7 vCPU-hours."]}}